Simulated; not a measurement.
{"formula": "BaH2P2O6·2H2O", "space_group": "C222_1", "property": "relaxed structure and formation energy", "method": {"name": "r²SCAN", "program": "dft", "known_error": "On oxides and halides in our tests, it missed measured formation enthalpies by 0.07 eV per atom and volumes by 1% on average. Its competing phases and elements may have used any of our builds. Put on one zero, their energies agreed within 0.13 meV per atom in nine of ten, but about one magnetic run in fifty ended in another state."}, "notes": ["A learned potential took the relaxation's first steps, and DFT finished it. No distortion of lower symmetry was looked for, except any that an order of spins or orbitals brings, so the crystal may be unstable against one.", "The hull is built from a list of measured and predicted phases of these elements, in the same method. Most of those were relaxed by a learned potential and then loosely by DFT, which in a few left the potential's cell as it was.", "The formation energy leaves out zero-point energy, which matters with so much hydrogen.", "A label such as H1 counts that element's sites, in the structure's order.", "The formation energy is relative to bcc Ba, H₂ molecules, black P (measured enthalpies usually start from red P or else from white P, which lies higher) and O₂ molecules.", "Our list of phases has no other structure of this formula, so none was compared.", "The gap in r²SCAN is typically 20 to 30% too narrow, by our tests."], "structure": {"cell": {"a": 6.174, "b": 9.141, "c": 12.957}, "sites": [["Ba", "4a", 0.0887, 0, 0], ["H", "8c", 0.0417, 0.3465, 0.9343], ["H", "8c", 0.0735, 0.3576, 0.0507], ["H", "8c", 0.2477, 0.2583, 0.755], ["P", "8c", 0.1764, 0.476, 0.2429], ["O", "8c", 0.0184, 0.3104, 0.5014], ["O", "8c", 0.2315, 0.4787, 0.1292], ["O", "8c", 0.2446, 0.1033, 0.1921], ["O", "8c", 0.2389, 0.1655, 0.7993]], "relaxed_in": "r²SCAN", "before_relaxation": {"source": "a calculated one from the Open Quantum Materials Database", "space_group": "C222_1", "cell": {"a": 6.081, "b": 9.027, "c": 12.865}, "sites": [["Ba", "4a", 0.0925, 0, 0], ["H", "8c", 0.0543, 0.351, 0.9343], ["H", "8c", 0.0705, 0.3585, 0.053], ["H", "8c", 0.2498, 0.2639, 0.7518], ["P", "8c", 0.1783, 0.4785, 0.2417], ["O", "8c", 0.0169, 0.3104, 0.5031], ["O", "8c", 0.2274, 0.4825, 0.1256], ["O", "8c", 0.2359, 0.1102, 0.1949], ["O", "8c", 0.2359, 0.1637, 0.7987]]}}, "values": {"formation_energy_eV_per_atom": -1.795, "energy_above_hull_meV_per_atom": 49, "cohesive_energy_eV_per_atom": 4.47, "band_gap_eV": 6.06, "gap_is_direct": false, "least_direct_gap_eV": 6.4, "density_g_per_cm3": 3.03, "volume_Å3_per_atom": 10.75, "magnetic_order": "none", "dimensions_of_bonding": 3, "is_polar": false, "nearest_neighbours_Å": {"H–O": 0.97, "P–O": 1.51, "Ba–O": 2.78}, "neighbours": {"Ba": "10 O at 2.78 to 3.15 Å", "H1": "1 O at 0.97 Å, facing 1 O at 2.15 Å (O–H···O 142°)", "H2": "1 O at 0.98 Å, facing 1 O at 1.79 Å (O–H···O 167°)", "H3": "1 O at 1.03 Å, facing 1 O at 1.51 Å (O–H···O 178°)", "P": "3 O (1 at 1.51, 1 at 1.52 and 1 at 1.57 Å) and 1 P at 2.19 Å", "O1": "2 H at 0.97 and 0.98 Å (103° apart) and 2 Ba at 2.91 and 2.98 Å (Ba–O–Ba 139°)", "O2": "1 P at 1.51 Å and 1 Ba at 2.78 Å", "O3": "1 H at 1.51 Å (bonded to another atom), 1 P at 1.52 Å and 1 Ba at 2.83 Å", "O4": "1 H at 1.03 Å, 1 P at 1.57 Å and 1 Ba at 3.15 Å"}, "lowest_mixture_of_other_formulas": [{"formula": "Ba(H2PO4)2", "space_group": "Pccn", "share_of_atoms": 0.882, "formation_energy_eV_per_atom": -2.09, "structure_is_from": "the Materials Project"}, {"formula": "H2", "share_of_atoms": 0.118}], "energy_above_that_mixture_meV_per_atom": 49}, "notes_on_the_results": {"notes": ["Through its 10 O, Ba shares edges with 2 P, and corners with 4 Ba and 2 P. Through its 3 O, P shares an edge with 1 Ba, and a corner with 1 Ba.", "No moments survive from a start with parallel spins.", "The band gap is indirect, from the zone-boundary point k = (0.5, 0.5, 0) to Γ. The least direct gap lies at the zone-boundary point k = (0.5, 0.5, 0). Here k is in the reciprocal axes of the conventional cell."]}, "run_times": {"relaxation_and_ground_state": ["The learned potential PET-MAD, first guess at the structure, which DFT may not use (34 atoms): 18 s on 4 vCPUs (AMD EPYC).", "r²SCAN single point (34 atoms, 24 k-points, spin-polarised): 52 s on 4 vCPUs (Intel Xeon).", "r²SCAN single point (34 atoms, 96 k-points): 19 s on 16 vCPUs (Intel Xeon).", "r²SCAN relaxation (34 atoms, 24 k-points, 8 steps): 18 s on 16 vCPUs (Intel Xeon).", "r²SCAN single point with band energies, 2 runs (34 atoms, 24 k-points): 16 s (bands at 26 k-points) and 20 s (bands at 57 k-points) on 16 vCPUs (Intel Xeon).", "r²SCAN single point with band energies (34 atoms, 24 k-points, bands at 9 k-points): 38 s on 4 vCPUs (Intel Xeon).", "Together these used 27 vCPU-minutes."]}}